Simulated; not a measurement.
{"formula": "C12H28B10Si2", "space_group": "C2/m", "property": "Bader charges", "method": {"name": "r²SCAN+rVV10, with Bader's analysis of an all-electron density by linearised augmented plane waves (LAPW), on the structure that was relaxed by PAW", "program": "dft", "known_error": "We give no figure for the error by LAPW, which is used since the crystal has a C–C bond under 1.3 Å. How the electrons of a short C–C bond, triple or double, are divided between its two carbons is sensitive to the method and the basis, so those carbons' own charges are less sure than an element's mean."}, "notes": ["Sites are numbered by element in the order of the structure's list, and are given only where an element's atoms differ by 0.05 e or more.", "A Bader charge is not an oxidation state: in a salt it's usually smaller, and in an alloy it also counts how the atoms share the space.", "Our own script averages the atoms' charges, and gives any maximum of the density on a bond between two like atoms of a non-metal or metalloid to those atoms.", "The remaining notes are on the crystal's structure and ground state.", "In a crystal of molecules, the gap in r²SCAN+rVV10 was typically 35 to 45% narrower than by G₀W₀ in our tests."], "values": {"mean_charges_e": {"Si": 2.97, "B": 0.92, "C": -0.8, "H": -0.2}, "charges_of_unlike_sites_e": {"C1": -0.76, "C2": -0.33, "C3": -0.55, "C4": -1.63, "C5": -0.76, "H1": 0.01, "H2": -0.58, "H3": -0.59, "H4": -0.58, "H5": 0.01, "H6": 0.01, "H7": 0.02, "H8": 0.02}, "mean_basin_volumes_Å3": {"Si": 4.4, "B": 5.8, "C": 14.5, "H": 8.7}}, "structure": {"cell": {"a": 21.671, "b": 7.438, "c": 6.706, "beta": 107.86}, "sites": [["Si", "4i", 0.2075, 0, 0.2692], ["B", "4i", 0.457, 0, 0.2432], ["B", "8j", 0.0301, 0.3802, 0.3371], ["B", "8j", 0.0381, 0.3063, 0.5965], ["C", "4i", 0.1784, 0, 0.5034], ["C", "4i", 0.297, 0, 0.3541], ["C", "4i", 0.3557, 0, 0.3991], ["C", "4i", 0.4247, 0, 0.4481], ["C", "8j", 0.1784, 0.205, 0.1081], ["H", "4i", 0.1253, 0, 0.4504], ["H", "4i", 0.4219, 0, 0.0695], ["H", "8j", 0.0565, 0.3007, 0.2341], ["H", "8j", 0.0697, 0.1781, 0.6646], ["H", "8j", 0.1254, 0.2023, 0.0514], ["H", "8j", 0.1927, 0.3287, 0.1983], ["H", "8j", 0.1954, 0.2112, 0.9711], ["H", "8j", 0.1941, 0.1196, 0.6]], "relaxed_in": "r²SCAN+rVV10", "starting_structure": "a measured one from the Crystallography Open Database"}, "ground_state": {"method": "r²SCAN+rVV10", "program": "dft", "energy_above_hull_meV_per_atom": 144, "magnetic_order": "none"}, "notes_on_the_results": {"notes": ["The basins leave out 6% of the cell, where the density is under 0.001 electrons per bohr³."]}, "run_times": {"this_property": ["r²SCAN+rVV10 all-electron LAPW single point with Bader charges (52 atoms, 75 k-points): 2.9 min on 16 vCPUs (Intel Xeon)."]}}